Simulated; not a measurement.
{"series": "Guests making the same hops into vacancies of amorphous Ta₄₀W₃₅Si₂₅, in which only the guest changes", "guest": "Li", "host": "amorphous Ta₄₀W₃₅Si₂₅", "what": "One Li atom on a site of Ta or W, hopping into a vacancy of that site's element beside it. A real glass needn't diffuse by vacancies, which can close up, above all when it's warm.", "method": "Plane-wave PAW DFT in our DFT code, in neutral cells at the host's own lattice, with a Gaussian smearing of 0.1 eV and no vibrational terms. r²SCAN relaxed the atoms to about 0.025 eV/Å, and ran climbing-image elastic bands to 0.06, at the one k-point (¼, ¼, ¼) and without the program's default test that a top has only one unstable direction. Its energies are single points with a search for lower electronic states, on a shifted 2×2×2 mesh, with a smooth cutoff centred on 510 eV, and are extrapolated to no smearing. PBEsol and RPBE have the same structures, scaled to the host's volume in that functional, with no relaxation or search of their own, so a very low barrier can come out negative. They start from r²SCAN's state, or for a foreign guest from V to Ni afresh, with a moment on it.", "search": "The learned potential PET-MAD-S 1.6 tried 24 random vacancies, each with up to three of its nearest like atoms. 22 stayed open at both ends of a hop with a barrier, and each took its easiest such hop. r²SCAN ran 12 of them for the host's own atom, and these are among those that it confirmed. So they aren't a fair sample of all its sites, and probably favour that atom over a guest. A guest starts from that atom's band. The potential also relaxed three bowed paths for it, and r²SCAN ran the lowest that went another way, if that was about as low. Other neighbours' hops, and the vacancy's way back round the guest, weren't tried.", "definitions": "The substitution energy is that of exchanging a host atom for the guest, with both elements as reservoirs. It and the binding count from any lower state to which the host relaxed once its atom was put back (host_settled_by_eV). A vacancy's formation energy is against its own element too. The binding is positive where the guest makes the vacancy cheaper to form. The barrier is the path's top over its start. The activation over the host's own atom is the guest's barrier, less that atom's on the same hop and less the binding. An element's reference is its crystal, relaxed in each functional: body-centred cubic Li; body-centred cubic Ta; body-centred cubic W. A rate is (kT/h) exp(−barrier/kT), with that prefactor assumed, for a guest that is already at the start. It ignores the hop back, and so is no rate of diffusion. Neighbours lie within 0.45 Å of the sum of the two covalent radii. Charges and volumes are Bader's, and are null where the program warned of unstable basins at or beside the guest, and for Be, whose charges proved erratic. Moments are Hirshfeld's, and in a host that is otherwise no magnet a small one on the cell alone may be an artefact. atoms_near lists those within 3.6 Å of the guest, by their x, y and z from it in Å. band is at the one k-point, and gives each image's distance of the guest from its start in Å, and its energy in eV. Of the other bands, an unfinished one was usually stopped as too high, so its top is no saddle, and one to no well ends under 0.05 eV below its top. band's_warnings are the program's own codes. estimated_change_at_a_relaxed_volume_eV comes from the pressures and the bulk modulus, and isn't included in any value.", "lab_check": "This sort of host hasn't been checked. In metallic glasses, changes between guests in the main method's mean activation over the host's own atom missed those in measured activation energies of diffusion by 105% of their size.", "known_errors": "Sites differ, and one guest's barriers in one host scatter by a median 60% of their mean. A missed path leaves a barrier too high. Twice as many bowed paths from another seed moved 48 barriers by a mean of 0.000 eV (0.0% of their mean size). Going from the one k-point to the mesh moved 1309 barriers of voids and vacancies by a mean of 0.05 eV (5% of their mean size), and a 3×3×3 mesh then moved 16 voids' barriers by a mean of 0.02 eV (1% of their mean size). VASP's r²SCAN, on the same structures, differed from 23 barriers by a mean of 0.005 eV (0.5% of their mean size). The test of a top's order left 13 voids' barriers unchanged, 12 of them in metallic glasses. Three more, in trial cells of nitrides, gave no comparison, as the repeat found a lower start. No larger cell was tried.", "the_host": {"cells": "3 periodic cells with no surface, chosen from four or five for a low energy and no strong Bragg peak, though so small a cell can be partly ordered or demixed. Learned potentials quenched them from the melt (NEP89, under 1 GPa, at about 4 and 60 K/ps). The learned PET-MAD-S 1.6 annealed each briefly and kept whichever of 570 or more local disturbances, swaps of unlike atoms among them, lowered it, and r²SCAN relaxed it to about zero stress. Such a glass can still settle further, and a deposited film can be more porous, less pure or crystalline.", "atoms_in_a_cell": {"Si": 25, "Ta": 40, "W": 35}, "in_r²SCAN_without_spin": {"density_g_cm3": 14.7, "one_cell's_rough_bulk_modulus_GPa": 240, "states_at_the_Fermi_level_per_eV_and_atom": 0.52, "mean_Bader_charges_e": {"Si": -0.92, "Ta": 0.78, "W": -0.23}}}, "over_the_hops": {"on_Ta_sites": {"substitution_energy_eV": {"count": 2, "mean": {"r²SCAN": 1.01, "PBEsol": 0.99, "RPBE": 0.87}, "r²SCAN's_range": [0.88, 1.15], "r²SCAN's_standard_error": 0.14, "methods'_agreement_beyond_0.05_eV": {"on_each_member's_sign": {"agree": 2, "disagree": 0}, "on_each_pair's_order": {"agree": 1, "disagree": 0}}}, "binding_to_the_vacancy_eV": {"count": 2, "mean": {"r²SCAN": 0.23, "PBEsol": 0.2, "RPBE": 0.19}, "r²SCAN's_range": [0.19, 0.26], "r²SCAN's_standard_error": 0.04, "methods'_agreement_beyond_0.05_eV": {"on_each_member's_sign": {"agree": 2, "disagree": 0}, "on_each_pair's_order": {"agree": 1, "disagree": 0}}}, "barrier_eV": {"count": 2, "mean": {"r²SCAN": 0.17, "PBEsol": 0.2, "RPBE": 0.18}, "r²SCAN's_range": [0.14, 0.19], "r²SCAN's_standard_error": 0.03, "methods'_agreement_beyond_0.05_eV": {"on_each_member's_sign": {"agree": 2, "disagree": 0}, "on_each_pair's_order": {"agree": 1, "disagree": 0}}}, "activation_over_the_host's_own_atom_eV": {"count": 2, "mean": {"r²SCAN": -1.0, "PBEsol": -0.88, "RPBE": -0.84}, "r²SCAN's_range": [-1.41, -0.59], "r²SCAN's_standard_error": 0.41, "methods'_agreement_beyond_0.05_eV": {"on_each_member's_sign": {"agree": 2, "disagree": 0}, "on_each_pair's_order": {"agree": 1, "disagree": 0}}}}, "on_W_sites": {"substitution_energy_eV": {"count": 2, "mean": {"r²SCAN": 0.48, "PBEsol": 0.54, "RPBE": 0.45}, "r²SCAN's_range": [0.3, 0.65], "r²SCAN's_standard_error": 0.17, "methods'_agreement_beyond_0.05_eV": {"on_each_member's_sign": {"agree": 2, "disagree": 0}, "on_each_pair's_order": {"agree": 1, "disagree": 0}}}, "binding_to_the_vacancy_eV": {"count": 1, "mean": {"r²SCAN": 0.04, "PBEsol": 0.1, "RPBE": 0.04}, "methods'_agreement_beyond_0.05_eV": {"on_each_member's_sign": {"agree": 0, "disagree": 0, "too_close_to_tell": 1}}}, "barrier_eV": {"count": 1, "mean": {"r²SCAN": 1.33, "PBEsol": 1.4, "RPBE": 1.27}, "methods'_agreement_beyond_0.05_eV": {"on_each_member's_sign": {"agree": 1, "disagree": 0}}}, "activation_over_the_host's_own_atom_eV": {"count": 1, "mean": {"r²SCAN": -1.48, "PBEsol": -1.43, "RPBE": -1.36}, "methods'_agreement_beyond_0.05_eV": {"on_each_member's_sign": {"agree": 1, "disagree": 0}}}}}, "hops": [{"hop": 1, "cell": 1, "between_sites_of": "Ta", "barrier_eV": {"r²SCAN": 0.14, "PBEsol": 0.15, "RPBE": 0.15}, "end_over_start_eV": {"r²SCAN": -0.3, "PBEsol": -0.29, "RPBE": -0.3}, "substitution_energy_eV": {"r²SCAN": 0.88, "PBEsol": 0.88, "RPBE": 0.78}, "binding_to_the_vacancy_eV": {"r²SCAN": 0.26, "PBEsol": 0.26, "RPBE": 0.24}, "activation_over_the_host's_own_atom_eV": {"r²SCAN": -0.59, "PBEsol": -0.52, "RPBE": -0.51}, "barrier_of_the_host's_own_atom_eV": {"r²SCAN": 0.47, "PBEsol": 0.41, "RPBE": 0.42}, "vacancy's_formation_energy_with_no_guest_eV": {"r²SCAN": 3.08, "PBEsol": 3.1, "RPBE": 2.87}, "log10_of_the_hop's_rate_per_s": {"100 °C": {"r²SCAN": 11.0, "PBEsol": 10.9, "RPBE": 10.8, "spread": 0.2}, "400 °C": {"r²SCAN": 12.1, "PBEsol": 12.0, "RPBE": 12.0, "spread": 0.1}}, "in_r²SCAN": {"with_no_vacancy": {"distance_from_the_site_Å": 0.2, "neighbours": {"Si": {"count": 2, "shortest_Å": 2.39, "mean_Å": 2.43}, "Ta": {"count": 5, "shortest_Å": 2.82, "mean_Å": 2.94}, "W": {"count": 3, "shortest_Å": 2.78, "mean_Å": 2.86}}, "charge_e": 0.83, "volume_Å³": 3.0, "moment_μB": 0.0}, "at_the_start": {"neighbours": {"Si": {"count": 3, "shortest_Å": 2.51, "mean_Å": 2.58}, "Ta": {"count": 4, "shortest_Å": 2.88, "mean_Å": 3.02}, "W": {"count": 3, "shortest_Å": 2.8, "mean_Å": 2.88}}, "charge_e": 0.84, "volume_Å³": 3.2, "moment_μB": 0.0, "atoms_near": "Si -1.80 0.79 1.56; Si 2.51 0.24 -0.34; Si -1.18 0.39 -2.38; W 1.11 1.38 -2.16; Ta 1.67 -2.34 0.23; W -2.81 -0.03 -0.64; W 1.61 2.46 0.24; Ta -1.90 -2.13 0.78; Si 0.24 -1.70 2.42; Ta -1.17 2.74 -0.65; Ta 2.27 0.07 2.22; Si -0.36 -3.42 -1.03"}, "at_the_top": {"neighbours": {"Si": {"count": 2, "shortest_Å": 2.53, "mean_Å": 2.59}, "Ta": {"count": 2, "shortest_Å": 2.75, "mean_Å": 2.81}, "W": {"count": 2, "shortest_Å": 2.73, "mean_Å": 2.76}}, "charge_e": 0.85, "volume_Å³": 3.4, "moment_μB": 0.0, "atoms_near": "Si -1.25 1.32 -1.76; Si 2.50 0.78 0.41; W 1.17 2.01 -1.42; Ta 1.78 -1.80 1.07; W -2.74 0.56 0.09; Ta -1.84 -1.57 1.56; Si -0.27 -2.85 -0.22; Si -1.62 1.31 2.25; Si 0.30 -1.08 3.19; Ta -1.08 3.31 0.11; W 1.67 3.01 1.00"}, "moving_most_across_the_top": "the guest", "at_the_end": {"neighbours": {"Si": {"count": 2, "shortest_Å": 2.56, "mean_Å": 2.56}, "Ta": {"count": 4, "shortest_Å": 3.06, "mean_Å": 3.17}, "W": {"count": 5, "shortest_Å": 2.89, "mean_Å": 3.06}}, "charge_e": 0.85, "volume_Å³": 3.5, "moment_μB": 0.0}, "jump_Å": 2.37, "neighbours_left_behind": 6, "other_atoms_that_moved_over_1_Å": [], "band": [[0.0, 0.0], [0.2, 0.03], [0.6, 0.1], [1.0, 0.15], [1.2, 0.12], [1.9, -0.15], [2.4, -0.26]], "moved_with_spin": false, "rise_in_the_cell's_pressure_from_start_to_top_GPa": 0.05, "estimated_change_at_a_relaxed_volume_eV": {"barrier": 0.0}}}, {"hop": 2, "cell": 1, "between_sites_of": "W", "no_barrier": "From both sites the guest relaxed to within 1 Å of one place, so it makes no hop between them.", "no_binding": "The guest's places with and without the vacancy are 2.3 Å apart, so the difference between two sites would count as binding.", "doubts": ["At the start, the guest lies over 1 Å from its place in the hop of the host's own atom."], "substitution_energy_eV": {"r²SCAN": 0.3, "PBEsol": 0.33, "RPBE": 0.28}, "barrier_of_the_host's_own_atom_eV": {"r²SCAN": 0.33, "PBEsol": 0.24, "RPBE": 0.26}, "vacancy's_formation_energy_with_no_guest_eV": {"r²SCAN": 2.27, "PBEsol": 2.39, "RPBE": 2.11}, "in_r²SCAN": {"with_no_vacancy": {"distance_from_the_site_Å": 0.1, "neighbours": {"Si": {"count": 3, "shortest_Å": 2.26, "mean_Å": 2.47}, "Ta": {"count": 5, "shortest_Å": 2.57, "mean_Å": 2.92}, "W": {"count": 3, "shortest_Å": 2.79, "mean_Å": 2.98}}, "charge_e": 0.82, "volume_Å³": 2.9, "moment_μB": 0.0}, "at_the_start": {"neighbours": {"Si": {"count": 1, "shortest_Å": 2.77, "mean_Å": 2.77}, "Ta": {"count": 6, "shortest_Å": 2.78, "mean_Å": 3.02}, "W": {"count": 3, "shortest_Å": 2.82, "mean_Å": 2.84}}, "charge_e": 0.84, "volume_Å³": 3.3, "moment_μB": 0.0, "atoms_near": "Si -0.83 -2.62 0.35; Ta -0.33 1.63 2.23; W 2.01 1.86 0.68; Ta -0.98 -0.78 -2.53; W 1.85 -0.11 -2.16; W -1.20 -0.94 2.41; Si -2.25 1.41 -1.37; Ta -2.79 -1.16 -0.23; Ta 1.95 -0.34 2.38; Ta 1.78 -2.52 -0.34; Ta 0.23 2.34 -2.33; Si -0.04 3.37 0.12"}}}, {"hop": 3, "cell": 2, "between_sites_of": "W", "end_over_start_eV": {"r²SCAN": 0.51, "PBEsol": 0.58, "RPBE": 0.51}, "substitution_energy_eV": {"r²SCAN": 0.65, "PBEsol": 0.74, "RPBE": 0.63}, "binding_to_the_vacancy_eV": {"r²SCAN": 0.04, "PBEsol": 0.1, "RPBE": 0.04}, "activation_over_the_host's_own_atom_eV": {"r²SCAN": -1.48, "PBEsol": -1.43, "RPBE": -1.36}, "barrier_of_the_host's_own_atom_eV": {"r²SCAN": 2.77, "PBEsol": 2.74, "RPBE": 2.59}, "vacancy's_formation_energy_with_no_guest_eV": {"r²SCAN": 1.08, "PBEsol": 1.14, "RPBE": 1.03}, "log10_of_the_hop's_rate_per_s": {"100 °C": {"r²SCAN": -5.1, "PBEsol": -6.0, "RPBE": -4.2, "spread": 1.8}, "400 °C": {"r²SCAN": 3.2, "PBEsol": 2.7, "RPBE": 3.7, "spread": 1.0}}, "in_r²SCAN": {"with_no_vacancy": {"distance_from_the_site_Å": 0.1, "neighbours": {"Si": {"count": 2, "shortest_Å": 2.54, "mean_Å": 2.68}, "Ta": {"count": 6, "shortest_Å": 2.65, "mean_Å": 2.9}, "W": {"count": 4, "shortest_Å": 2.61, "mean_Å": 2.83}}, "charge_e": 0.82, "volume_Å³": 2.9, "moment_μB": 0.0}, "at_the_start": {"neighbours": {"Si": {"count": 2, "shortest_Å": 2.41, "mean_Å": 2.58}, "Ta": {"count": 6, "shortest_Å": 2.72, "mean_Å": 2.88}, "W": {"count": 3, "shortest_Å": 2.55, "mean_Å": 2.71}}, "charge_e": 0.81, "volume_Å³": 2.8, "moment_μB": 0.0, "atoms_near": "Si -0.65 -2.31 -0.22; W 1.78 0.66 1.69; Ta -1.65 0.16 -2.15; W -1.94 1.93 0.18; Si 2.63 0.42 -0.72; Ta -2.50 -0.87 1.03; Ta 1.97 -2.03 0.33; W -0.70 0.96 2.59; Ta 0.46 2.51 -1.38; Ta 1.22 -0.13 -2.73; Ta -0.03 -1.86 2.35; Si 0.35 2.88 1.16"}, "at_the_top": {"neighbours": {"Si": {"count": 1, "shortest_Å": 2.25, "mean_Å": 2.25}, "Ta": {"count": 7, "shortest_Å": 2.52, "mean_Å": 3.01}, "W": {"count": 1, "shortest_Å": 3.17, "mean_Å": 3.17}}, "charge_e": 0.82, "volume_Å³": 3.2, "moment_μB": 0.0, "atoms_near": "Si -0.85 -1.47 1.48; Ta 1.31 1.32 -1.71; Ta -1.83 1.52 -0.90; Ta 1.93 -0.94 1.66; Si 2.51 1.56 0.51; Ta 0.21 -3.10 -0.43; W 2.08 -1.48 -1.87; Ta -2.99 -1.40 -0.13; Ta -2.51 0.36 2.27; Ta -0.52 0.24 -3.38; Si -1.66 -2.21 -2.16"}, "moving_most_across_the_top": "the guest", "at_the_end": {"neighbours": {"Si": {"count": 2, "shortest_Å": 2.36, "mean_Å": 2.4}, "Ta": {"count": 6, "shortest_Å": 2.71, "mean_Å": 2.87}, "W": {"count": 2, "shortest_Å": 2.69, "mean_Å": 2.88}}, "charge_e": 0.81, "volume_Å³": 2.8, "moment_μB": 0.0}, "jump_Å": 3.2, "neighbours_left_behind": 7, "other_atoms_that_moved_over_1_Å": [], "band": [[0.0, 0.0], [0.3, 0.18], [0.8, 0.71], [1.2, 1.23], [1.7, 1.41], [2.1, 1.29], [2.6, 0.92], [3.0, 0.68], [3.1, 0.55], [3.2, 0.47]], "moved_with_spin": false, "rise_in_the_cell's_pressure_from_start_to_top_GPa": 0.71, "estimated_change_at_a_relaxed_volume_eV": {"barrier": 0.05}}}, {"hop": 4, "cell": 3, "between_sites_of": "Ta", "barrier_eV": {"r²SCAN": 0.19, "PBEsol": 0.24, "RPBE": 0.21}, "end_over_start_eV": {"r²SCAN": 0.07, "PBEsol": 0.12, "RPBE": 0.07}, "substitution_energy_eV": {"r²SCAN": 1.15, "PBEsol": 1.1, "RPBE": 0.97}, "binding_to_the_vacancy_eV": {"r²SCAN": 0.19, "PBEsol": 0.14, "RPBE": 0.13}, "activation_over_the_host's_own_atom_eV": {"r²SCAN": -1.41, "PBEsol": -1.24, "RPBE": -1.17}, "barrier_of_the_host's_own_atom_eV": {"r²SCAN": 1.41, "PBEsol": 1.34, "RPBE": 1.25}, "vacancy's_formation_energy_with_no_guest_eV": {"r²SCAN": 2.66, "PBEsol": 2.61, "RPBE": 2.42}, "log10_of_the_hop's_rate_per_s": {"100 °C": {"r²SCAN": 10.3, "PBEsol": 9.6, "RPBE": 10.0, "spread": 0.7}, "400 °C": {"r²SCAN": 11.7, "PBEsol": 11.3, "RPBE": 11.6, "spread": 0.4}}, "in_r²SCAN": {"with_no_vacancy": {"distance_from_the_site_Å": 0.1, "neighbours": {"Si": {"count": 4, "shortest_Å": 2.51, "mean_Å": 2.58}, "Ta": {"count": 5, "shortest_Å": 2.7, "mean_Å": 3.08}, "W": {"count": 5, "shortest_Å": 2.8, "mean_Å": 2.99}}, "charge_e": 0.84, "volume_Å³": 3.0, "moment_μB": 0.0}, "at_the_start": {"neighbours": {"Si": {"count": 4, "shortest_Å": 2.54, "mean_Å": 2.58}, "Ta": {"count": 3, "shortest_Å": 2.73, "mean_Å": 3.11}, "W": {"count": 5, "shortest_Å": 2.85, "mean_Å": 3.05}}, "charge_e": 0.85, "volume_Å³": 3.2, "moment_μB": 0.0, "atoms_near": "Si 0.79 -2.39 -0.32; Si -0.44 1.82 1.72; Si 1.72 0.65 1.77; Si -2.52 -0.86 -0.31; Ta -1.54 0.74 -2.12; W 0.77 -0.96 -2.57; W -2.00 -0.19 2.22; W 0.74 -1.85 2.25; Si -0.84 2.93 -0.86; W -2.66 1.72 0.37; W 1.47 2.84 0.44; Ta 1.10 1.99 -2.29; Ta -1.34 -2.39 -1.98; Ta -1.67 -2.75 1.30"}, "at_the_top": {"neighbours": {"Si": {"count": 2, "shortest_Å": 2.39, "mean_Å": 2.45}, "Ta": {"count": 2, "shortest_Å": 2.84, "mean_Å": 3.05}, "W": {"count": 5, "shortest_Å": 2.62, "mean_Å": 2.99}}, "charge_e": 0.85, "volume_Å³": 3.3, "moment_μB": 0.0, "atoms_near": "Si 0.49 0.65 2.25; Si -0.47 -2.46 -0.05; W -0.47 -1.05 -2.36; Ta -0.08 1.98 -2.03; W 0.32 2.77 0.75; W 2.56 1.57 -0.44; Si -1.64 1.73 1.94; W 2.01 -0.06 -2.47; W -0.44 -1.92 2.54; Ta -2.66 0.64 -1.77; W 1.89 -2.50 -1.43; Si -1.99 2.84 -0.52"}, "moving_most_across_the_top": "the guest", "at_the_end": {"neighbours": {"Si": {"count": 3, "shortest_Å": 2.44, "mean_Å": 2.58}, "W": {"count": 8, "shortest_Å": 2.72, "mean_Å": 2.98}}, "charge_e": 0.84, "volume_Å³": 3.2, "moment_μB": 0.0}, "jump_Å": 2.31, "neighbours_left_behind": 8, "other_atoms_that_moved_over_1_Å": [], "band": [[0.0, 0.0], [0.3, 0.04], [0.8, 0.16], [1.2, 0.21], [1.5, 0.19], [2.1, 0.08], [2.3, 0.06]], "moved_with_spin": false, "rise_in_the_cell's_pressure_from_start_to_top_GPa": 0.14, "estimated_change_at_a_relaxed_volume_eV": {"barrier": 0.01}}}], "run_times": ["r²SCAN relaxations and elastic bands in our DFT code, for a hop into a vacancy, 6 runs (99 atoms): 20 to 38 s each on one H100.", "searches for lower electronic states, and single points in r²SCAN, PBEsol and RPBE, in our DFT code, 6 runs (99 to 100 atoms): 38 to 137 s each on one H200.", "a search for paths on the learned potential PET-MAD-S 1.6, 4 runs (99 atoms): 49 to 521 s each on 4 vCPUs (Intel Xeon).", "searches for lower electronic states, and single points in r²SCAN, PBEsol and RPBE, in our DFT code, 9 runs (99 to 100 atoms): 42 to 127 s each on one H100.", "r²SCAN relaxations in our DFT code, of a guest on the host's site, 4 runs (100 atoms): 204 to 254 s each on 8 vCPUs (AMD EPYC 9755).", "r²SCAN relaxations and elastic bands in our DFT code, for a hop into a vacancy, 2 runs (99 atoms): 36 to 38 s each on one H200.", "r²SCAN relaxation of an element's crystal in our DFT code, 3 runs (1 atoms): 8 to 11 s each on 8 vCPUs (AMD EPYC).", "PBEsol relaxation of an element's crystal in our DFT code, 3 runs (1 atoms): 7 to 8 s each on 8 vCPUs (AMD EPYC).", "RPBE relaxation of an element's crystal in our DFT code, 3 runs (1 atoms): 6 to 9 s each on 8 vCPUs (AMD EPYC)."]}